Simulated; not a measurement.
{"reaction": "GeMe2(NMe2)2 → GeMe(NMe2)2 + Me", "what": "Loss of Me from bis(dimethylamino)dimethylgermane as a radical, in the gas", "ligands": {"Me": "methyl", "NMe2": "dimethylamido"}, "about": "Each species is calculated as one uncharged molecule in vacuum, in its lowest form found, whatever its form in a real solid, liquid or vapour. Molecules are chosen to fill series, and some have never been made.", "series": ["Loss of Me from MMe2(NMe2)2 as a radical, in the gas", "Loss of X from Ge(NMe2)2X2 as a radical, in the gas", "Loss of Me from GeMe2Z2 as a radical, in the gas", "Loss of Me from GeMeₙ(NMe2)₄₋ₙ as a radical, in the gas"], "method": {"program": "The DFT code, in Gaussian basis sets, with all electrons and scalar relativity (X2C).", "structures": "Shapes, conformers and spins were searched with the learned potential OrbMol-v2. The lowest few of each spin were then relaxed in PBE0-D3(BJ), which also gave the harmonic vibrations. That used x2c-TZVPPall on C and H, and the energies' basis on other atoms.", "energies": "Single points on those structures, each with a search for lower electronic states, in x2c-TZVPPall (quadruple zeta from K on) with added diffuse functions, and with no counterpoise correction. Open shells are unrestricted, and so is a singlet where that lowers it. Each species has the spin that is lowest in ωB97M-V, which is the main method. ωB97M(2) is a double hybrid.", "CCSD(T)": "On restricted Hartree–Fock orbitals, in x2c-TZVPPall, plus MP2's change on going to x2c-QZVPPall with added diffuse functions. Hf to Hg instead have cc-pwCVTZ-PP and cc-pwCVQZ-PP, with core potentials. The valence is correlated, with any shells just under it, and the rest is frozen. It isn't extrapolated to a complete basis.", "thermal_terms": "An ideal gas at 1 bar, of rigid rotors with PBE0-D3(BJ)'s unscaled harmonic vibrations. The entropy of modes under about 100 cm⁻¹ is damped by Grimme's formula. Only one conformer counts, so entropies and free energies of floppy molecules are rough. All the methods share these terms, and the spin–orbit shift.", "charges_and_bond_orders": "Intrinsic charges and spin populations come from the DFT code's own form of intrinsic atomic orbitals, and bond orders are Wiberg–Mayer indices in similar orbitals.", "spin_orbit_coupling": "Only degenerate radicals' first-order lowering is counted, from their PBE0 orbitals, or for a free atom from the DFT code's built-in PBE atom."}, "check_against_measurements": "On 36 measured main-group bond enthalpies (nearly all to H, halogens or alkyls, and none of them to Ga or In), ωB97M-V is off by a mean of 10 kJ/mol (3.1%), and passes the marks that were set beforehand. Its changes between like molecules are 18% off, and 40 of the 40 clear ones have the right sign. The other methods' mean errors are PBE0-D3(BJ) 4.7% on 39, r²SCAN-D4 5.4% on 39, ωB97M(2) 3.3%, CCSD(T) 3.3% on 38. Cases that the two ωB97M functionals were probably fitted to don't count for those.", "check_of_the_search": "Of 139 random reactions that were searched again, with 2.5 times the effort and other random starts, 0 of 263 species and 2 of 32 saddles came out over 4 kJ/mol lower. The largest fall in a barrier was 41 kJ/mol (13%). The reaction enthalpies moved by a mean of 0.1 kJ/mol (0.04%). That leaves out 1 whose repeat hadn't ended.", "products_less_reactants": {"enthalpy_at_298_K_kJ_per_mol": {"ωB97M-V": 324.8, "PBE0-D3(BJ)": 312.1, "r²SCAN-D4": 287.8, "ωB97M(2)": 330.2, "CCSD(T)": 327.2}, "agreement": "The 5 values agree on its sign. They span 42 kJ/mol, or 13% of ωB97M-V's.", "its_parts_kJ_per_mol": {"ωB97M-V electronic energy": 339.7, "spin–orbit shift": 0.0, "PBE0-D3(BJ) zero-point energy": -19.7, "heating to 298 K": 4.8}, "PBE0-D3(BJ)_entropy_at_298_K_J_per_mol_K": 168, "ωB97M-V_Gibbs_energy_at_1_bar_kJ_per_mol": {"298 K": 275, "500 K": 239, "700 K": 204}, "D3(BJ)_dispersion's_part_of_PBE0's_value_kJ_per_mol": 11.2}, "the_broken_bond_in_PBE0-D3(BJ)": {"ligand": "Me", "distances_Å": {"Ge–C": 1.948}, "bond_order": 0.87, "relaxed_force_constant_N_per_m": 255, "ligand's_intrinsic_charge_e": -0.26, "ligand's_Bader_charge_e": -0.39, "electronic_energy_to_part_the_unrelaxed_fragments_kJ_per_mol": 368, "their_relaxation_afterwards_kJ_per_mol": {"the rest": -8, "the ligand": -33}}, "ceilings_on_the_rate": {"method": "A rough ceiling, as no path was searched: the equilibrium constant, times the rate at which the two products would rejoin if every collision of hard spheres 5 Å across did so, and at most kT/h. A barrier to rejoining, a change of spin or the need to line up makes the real rate lower, perhaps by powers of ten. It's the forward rate alone, in the high-pressure limit, so a small molecule at a reactor's pressure can be far slower, and a surface far faster. The rates aren't checked against measurements, and an error of 10 kJ/mol changes one 8-fold at 300 °C. The methods share their entropies, whose error can be tenfold too, and isn't in the spread.", "200 °C": {"log10_of_the_rate_per_s": {"ωB97M-V": -16.9, "PBE0-D3(BJ)": -15.5, "r²SCAN-D4": -12.9, "ωB97M(2)": -17.5, "CCSD(T)": -17.2}, "spread_across_methods_in_powers_of_ten": 4.7, "in_ωB97M-V": {"set_by": "the products' parting", "ΔH_kJ_per_mol": 325, "log10_of_the_prefactor_of_exp(−ΔH/RT)_per_s": 18.9}}, "300 °C": {"log10_of_the_rate_per_s": {"ωB97M-V": -10.7, "PBE0-D3(BJ)": -9.5, "r²SCAN-D4": -7.3, "ωB97M(2)": -11.2, "CCSD(T)": -10.9}, "spread_across_methods_in_powers_of_ten": 3.9, "in_ωB97M-V": {"set_by": "the products' parting", "ΔH_kJ_per_mol": 325, "log10_of_the_prefactor_of_exp(−ΔH/RT)_per_s": 18.9}}, "400 °C": {"log10_of_the_rate_per_s": {"ωB97M-V": -6.3, "PBE0-D3(BJ)": -5.3, "r²SCAN-D4": -3.4, "ωB97M(2)": -6.7, "CCSD(T)": -6.5}, "spread_across_methods_in_powers_of_ten": 3.3, "in_ωB97M-V": {"set_by": "the products' parting", "ΔH_kJ_per_mol": 324, "log10_of_the_prefactor_of_exp(−ΔH/RT)_per_s": 18.8}}}, "species": [{"species": "GeMe2(NMe2)2", "name": "bis(dimethylamino)dimethylgermane", "formula": "C6H18GeN2", "spin": "singlet", "starts_relaxed": {"by the learned potential": 32, "by DFT, until clearly higher": 3}, "in_PBE0-D3(BJ)": {"bonds_to_the_centre": [{"ligand": "Me", "count": 2, "distances_Å": {"Ge–C": 1.948}, "bond_order": 0.87, "relaxed_force_constant_N_per_m": 255, "ligand's_intrinsic_charge_e": -0.26}, {"ligand": "NMe2", "count": 2, "distances_Å": {"Ge–N": 1.839}, "bond_order": 0.84, "relaxed_force_constant_N_per_m": 311, "ligand's_intrinsic_charge_e": -0.34}], "angles_degrees": {"C–Ge–C": [112], "C–Ge–N": [108, 113, 114], "N–Ge–N": [103]}, "centre's_charge_e": {"intrinsic": 1.19, "Bader": 1.9}, "dipole_moment_D": 0.95, "highest_filled_level_eV": -5.84, "orbital_gap_eV": 5.55, "zero_point_energy_kJ_per_mol": 623.6, "entropy_at_298_K_J_per_mol_K": 493, "strongest_harmonic_infrared_bands_[cm⁻¹,km/mol]": [[804, 90], [993, 172], [1238, 113], [2943, 443], [3023, 231]], "atoms_Å": "Ge 0.000 0.000 0.000; C 0.432 -1.443 1.235; H 0.624 -1.064 2.240; H -0.408 -2.136 1.286; H 1.312 -1.986 0.889; C -1.425 1.136 0.688; H -1.059 1.683 1.558; H -1.739 1.854 -0.069; H -2.290 0.546 0.996; C 1.474 2.004 -1.291; N 1.558 0.911 -0.353; C 2.464 1.182 0.732; H 2.454 2.190 -1.747; H 1.147 2.950 -0.827; H 0.774 1.757 -2.091; H 2.526 0.327 1.408; H 2.184 2.066 1.330; H 3.474 1.365 0.346; C -1.882 -0.999 -1.861; N -0.516 -0.589 -1.663; C 0.421 -1.418 -2.382; H -2.083 -2.033 -1.531; H -2.143 -0.948 -2.925; H -2.566 -0.338 -1.327; H 1.440 -1.074 -2.199; H 0.361 -2.483 -2.103; H 0.233 -1.356 -3.461"}}, {"species": "GeMe(NMe2)2", "name": "bis(dimethylamido)(methyl)germanium", "formula": "C5H15GeN2", "spin": "doublet", "⟨S²⟩_in_ωB97M-V": 0.755, "starts_relaxed": {"by the learned potential": 32, "by DFT, until clearly higher": 3}, "in_PBE0-D3(BJ)": {"bonds_to_the_centre": [{"ligand": "Me", "count": 1, "distances_Å": {"Ge–C": 1.97}, "bond_order": 0.92, "relaxed_force_constant_N_per_m": 219, "ligand's_intrinsic_charge_e": -0.23}, {"ligand": "NMe2", "count": 1, "distances_Å": {"Ge–N": 1.853}, "bond_order": 0.92, "relaxed_force_constant_N_per_m": 273, "ligand's_intrinsic_charge_e": -0.28}, {"ligand": "NMe2", "count": 1, "distances_Å": {"Ge–N": 1.863}, "bond_order": 0.94, "relaxed_force_constant_N_per_m": 258, "ligand's_intrinsic_charge_e": -0.25}], "angles_degrees": {"C–Ge–N": [105, 108], "N–Ge–N": [105]}, "centre's_charge_e": {"intrinsic": 0.76, "Bader": 1.33}, "centre's_intrinsic_spin_population": 0.55, "dipole_moment_D": 0.29, "highest_filled_level_eV": -4.79, "orbital_gap_eV": 2.73, "zero_point_energy_kJ_per_mol": 525.7, "entropy_at_298_K_J_per_mol_K": 466, "strongest_harmonic_infrared_bands_[cm⁻¹,km/mol]": [[986, 148], [1240, 55], [2961, 248], [2970, 257], [3024, 165]], "atoms_Å": "Ge 0.000 0.000 0.000; C -1.434 0.111 1.346; H -1.093 -0.349 2.274; H -2.302 -0.436 0.979; H -1.721 1.147 1.525; C 2.714 0.812 -0.053; N 1.571 0.579 0.795; C 1.526 1.496 1.906; H 2.761 1.845 -0.427; H 3.644 0.620 0.497; H 2.697 0.148 -0.919; H 0.657 1.305 2.536; H 2.419 1.371 2.531; H 1.497 2.551 1.592; C -0.719 -2.496 -1.112; N 0.249 -1.825 -0.281; C 1.564 -2.401 -0.375; H -1.700 -2.025 -1.019; H -0.448 -2.495 -2.178; H -0.821 -3.543 -0.799; H 1.999 -2.338 -1.385; H 2.238 -1.911 0.327; H 1.516 -3.465 -0.113"}}, {"species": "Me", "name": "methyl radical", "formula": "CH3", "smiles": "[CH3]", "spin": "doublet", "⟨S²⟩_in_ωB97M-V": 0.753}], "run_times": ["search over shapes, conformers and spins, with the learned potential OrbMol-v2, 3 runs (4 to 27 atoms): 14 to 280 s each on 4 vCPUs (AMD EPYC).", "PBE0-D3(BJ) relaxations and vibrations, in the DFT code (27 atoms): 294 s on 16 vCPUs (AMD EPYC).", "single points in four functionals, with PBE0's charges and bond orders, in the DFT code (27 atoms): 117 s on 16 vCPUs (AMD EPYC).", "PBE0-D3(BJ) relaxations and vibrations, in the DFT code (23 atoms): 377 s on 8 vCPUs (AMD EPYC).", "single points in four functionals, with PBE0's charges and bond orders, in the DFT code (23 atoms): 129 s on 8 vCPUs (AMD EPYC).", "PBE0-D3(BJ) relaxations and vibrations, in the DFT code (4 atoms): 14 s on 4 vCPUs (Intel Xeon).", "single points in four functionals, with PBE0's charges and bond orders, in the DFT code (4 atoms): 15 s on 4 vCPUs (AMD EPYC).", "CCSD(T) in a triple-zeta basis, and MP2 in a quadruple-zeta one, in the DFT code, 2 runs (23 to 27 atoms): 32 to 65 s each on one H200.", "CCSD(T) in a triple-zeta basis, and MP2 in a quadruple-zeta one, in the DFT code (4 atoms): 4 s on 4 vCPUs (AMD EPYC).", "PBE0-D3(BJ) single points of the two unrelaxed fragments, in the DFT code (23 atoms): 12 s on 8 vCPUs (AMD EPYC)."]}